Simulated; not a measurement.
{"formula": "TaI2Cl2", "space_group": "Immm", "property": "point defect", "of": {"defect": "Ta vacancy"}, "method": {"name": "HSE06 supercell at one k-point, with the atoms held where r²SCAN+rVV10 left them after a search in PBEsol, and corrected for its size", "program": "VASP 6.6.1, with our DFT code for the band gap and the permittivities, and pydefect 0.10.1 for the correction"}, "notes": ["Charges from +3 to −3 were calculated, in a supercell of 50 atoms whose images lie 11.1 Å apart. There, at one mean-value k-point, away from Γ, VASP relaxed 21 defect structures with PBEsol, and then, with r²SCAN+rVV10, the best at each charge that the defect held. A relaxation stops, often at its first step in the second functional, once it is predicted to gain under 4 meV more in the first or 8 meV in the second, and that gain is counted. One that runs out of steps may have up to 50 meV left. The size correction (after Kumagai and Oba) uses a static permittivity of 5.5 to 11.0 by axis.", "The remaining notes are on the crystal's structure and ground state.", "The gap of a halide in r²SCAN+rVV10 is typically 25 to 35% too narrow, by our tests."], "caution": "Some of these results are doubtful; see the notes after them.", "structure": {"cell": {"a": 7.503, "b": 8.182, "c": 9.816}, "sites": [["Ta", "4e", 0.208, 0, 0], ["I", "4i", 0, 0, 0.231], ["I", "4j", 0.5, 0, 0.1936], ["Cl", "8n", 0.23, 0.2826, 0]], "relaxed_in": "r²SCAN+rVV10", "starting_structure": "a calculated one from the Materials Project"}, "values": {"host_band_gap_eV": 2.0, "stable_charges": null, "transition_levels": [{"charges": "+3/+2", "above_valence_band_eV": null, "below_conduction_band_eV": null}, {"charges": "+2/+1", "above_valence_band_eV": null, "below_conduction_band_eV": null}, {"charges": "+1/0", "above_valence_band_eV": null, "below_conduction_band_eV": null}, {"charges": "0/-1", "above_valence_band_eV": null, "below_conduction_band_eV": null}, {"charges": "-1/-2", "above_valence_band_eV": null, "below_conduction_band_eV": null}]}, "ground_state": {"method": "r²SCAN+rVV10", "program": "our DFT code", "energy_above_hull_meV_per_atom": 0, "magnetic_order": "none"}, "notes_on_the_results": {"notes": ["VASP then ran HSE06 on seven of the defect's structures and on the perfect cell, with the atoms held. Those are the states that were stable in r²SCAN or might become so, and the hybrid hasn't tested any other charge. The valence-band top is the perfect cell's highest level, moved by r²SCAN's step from its k-point to the true top, and the gap of 2.0 eV is HSE06's by our DFT code. These values leave out spin–orbit coupling, which narrows the ground state's gap by 0.06 eV.", "The study in r²SCAN has these doubts. At a charge of +3, but for the move of the valence-band top to HSE06's, holes are bound hardly more deeply than in the perfect crystal, if at all, and may lie on the host. So that charge isn't counted. A separate search, for the crystal's doping limits, found this defect lower, with a formation energy at the valence-band top of 4.16 eV at a charge of −1, 6.05 eV at −2 and 8.13 eV at −3. So which charges are stable isn't settled, nor is any level or energy that this undercuts. Two or more of the vacancy's holes can bond the anions around it in many ways, and the search began from few of those. In our tests on cations' vacancies a wider one lowered some states by over 1 eV, and changed the stable charges of 25 of 38, mostly by adding a positive one low in the gap. So at the charges that hold that many holes the energy may be too high, and a stable charge or a level may be missing or wrong. Whether a charge more positive than +1 is stable isn't known, since that turns on an energy that this method can't give. The hybrid ran only on its structures, so a level beside a charge of +3, +1, 0, −1, −2 and −3 isn't settled here either.", "As the Fermi level rises through the gap, the defect's charge seems to go from +3 to +2, then +1, then 0, then −1, then −2. (+3/+2) isn't settled, and came out 0.09 eV above the valence-band top and 1.91 eV below the conduction-band bottom. (+2/+1) isn't settled, and came out 0.26 eV above the valence-band top and 1.74 eV below the conduction-band bottom. (+1/0) isn't settled, and came out 0.81 eV above the valence-band top and 1.18 eV below the conduction-band bottom. (0/−1) isn't settled, and came out 0.98 eV above the valence-band top and 1.02 eV below the conduction-band bottom. (−1/−2) isn't settled, and came out 1.42 eV above the valence-band top and 0.58 eV below the conduction-band bottom.", "Counting from the valence-band top, the study from r²SCAN+rVV10's energies, in the same gap, has (+3/+1) at 0.23 eV; (+1/0) at 0.59 eV; (0/−1) at 0.90 eV; (−1/−2) at 1.52 eV. Not all of that study's levels are settled.", "At a charge of +1, its 2 nearest Cl (at first 2.32 Å away) move by up to 0.2 Å outwards and 0.3 Å inwards, and its 2 nearest I (at first 2.75 Å away) move by up to 0.5 Å inwards, and one Cl and one I have formed a bond of 2.32 Å. At a charge of 0, with one unpaired electron and 90% of the atoms' spin on one Cl and one I, its 2 nearest Cl (at first 2.32 Å away) move by up to 0.3 Å outwards, and its 2 nearest I (at first 2.75 Å away) move by up to 0.1 Å outwards and 0.5 Å inwards, and one Cl and one I have formed a bond of 2.85 Å. At a charge of +2, with one unpaired electron and 79% of the atoms' spin on two Ta, its 2 nearest Cl (at first 2.32 Å away) move about 0.35 Å inwards, and its 2 nearest I (at first 2.75 Å away) move by up to 0.1 Å outwards and 0.5 Å inwards, and 4 atoms have between them formed 2 Cl–I bonds of 2.32 Å. At a charge of −1, its 2 nearest Cl (at first 2.32 Å away) move about 0.3 Å outwards, and its 2 nearest I (at first 2.75 Å away) move about 0.15 Å inwards. At a charge of +3, its 2 nearest Cl (at first 2.32 Å away) move by up to 0.7 Å outwards and 0.3 Å inwards, and its 2 nearest I (at first 2.75 Å away) move by up to 0.6 Å inwards, and one Cl and one I have formed a bond of 2.31 Å.", "At a charge of +3 at least one starting structure didn't settle, or rearranged the whole cell, and is left out. That near the valence-band top, and at so high a charge, (+3/+2) and (+2/+1) may not lie in the gap at all, given the error of the correction for the cell's size."], "on_the_method": {"known_error": "This sort of defect wasn't checked systematically, but donors' levels deeper than 0.1 eV were 0.3 eV from measured ones on average, and anion vacancies' 0.5 eV."}}, "run_times": {"this_property": ["Our DFT code, r²SCAN single point, 2 runs (10 atoms): 8 s (3×3×3 k-mesh) and 13 s (5×5×5 k-mesh) on 4 vCPUs (AMD EPYC).", "Our DFT code, r²SCAN single point with band energies, 2 runs (10 atoms, 3×3×3 k-mesh): 11 s (bands at 24 k-points) and 18 s (bands at 55 k-points) on 4 vCPUs (AMD EPYC).", "Our DFT code, HSE06 single point with band energies (10 atoms, 4×4×4 k-mesh, bands at 2 k-points): 2.2 min on 16 vCPUs (Intel Xeon).", "Our DFT code, r²SCAN single point with band energies (10 atoms, 4×4×4 k-mesh, bands at 4 k-points): 17 s on 4 vCPUs (Intel Xeon).", "Our DFT code, r²SCAN DFPT Γ-point phonons, permittivity and Born charges with their ground state (10 atoms, 96 k-points, further k-points of its own for the field's response): 70 s on 16 vCPUs (Intel Xeon).", "pydefect, finite-size charge corrections, 30 runs: 2 to 3 s each on 4 vCPUs, summing to 73 s.", "Its runs, timed or not, include those on the perfect crystal, and the semilocal search for the defect's structures."]}}